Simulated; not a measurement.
{"formula": "Fe2NiIr6", "space_group": "P4_2/mnm", "property": "electric field gradients and quadrupole couplings", "method": {"name": "r²SCAN", "program": "our DFT code", "known_error": "These runs use our DFT code's usual PAW data, as the ground state did."}, "notes": ["The gradients are for atoms at rest. Vzz is the tensor's principal value of largest size. A coupling is the size of eQVzz/h, for the isotope's tabulated quadrupole moment Q (Stone, IAEA, INDC(NDS)-0833, 2021). A site's number counts its element's sites in the structure's order.", "Spin–orbit coupling is left out, which can move the gradients at and beside Ir. In our tests it moved some heavy elements' by next to nothing, and Bi's in Bi₂Se₃ by over half.", "The gradients are those of the magnetic state, whose order, uneven filling of the orbitals or slight distortion can give a site a gradient or an asymmetry that the structure's symmetry forbids. Where it makes a site's atoms differ, the largest is given. An NQR line leaves out the hyperfine field of that order, which would split it.", "The remaining notes are on the crystal's structure and ground state.", "r²SCAN puts the magnetic metals Cr, Fe and Co too low in energy beside many of their compounds, so one that has been made can seem unstable, most of all where that element is among its competing phases.", "r²SCAN can give a metal moments that are too large, or that the real one lacks, and can choose the wrong order."], "caution": "Some of these results are doubtful; see the notes after them.", "structure": {"cell": {"a": 7.946, "c": 3.827}, "sites": [["Fe", "4f", 0.33, 0.33, 0], ["Ni", "2a", 0, 0, 0], ["Ir", "4g", 0.3399, 0.6601, 0], ["Ir", "8i", 0.0062, 0.6697, 0]], "relaxed_in": "r²SCAN", "starting_structure": "a calculated one from the Alexandria database"}, "values": {"sites": {"Fe": {"Vzz_1e21_V_per_m2": -1.62, "asymmetry": 0.05}, "Ni": {"Vzz_1e21_V_per_m2": -1.76, "asymmetry": 0.84, "isotope": "61Ni", "quadrupole_coupling_size_MHz": 6.88, "highest_NQR_line_MHz": 3.82}, "Ir1": {"Vzz_1e21_V_per_m2": 7.87, "asymmetry": 0.72, "Vzz_axis": "at right angles to c", "isotope": "191Ir", "quadrupole_coupling_size_MHz": 155, "highest_NQR_line_MHz": 84.1}, "Ir2": {"Vzz_1e21_V_per_m2": 5.53, "asymmetry": 0.03, "Vzz_axis": "at right angles to c", "isotope": "191Ir", "quadrupole_coupling_size_MHz": 109, "highest_NQR_line_MHz": 54.6}}}, "ground_state": {"method": "r²SCAN", "program": "our DFT code", "energy_above_hull_meV_per_atom": 50, "magnetic_order": "antiferromagnetic"}, "notes_on_the_results": {"notes": ["By Löwdin's projections in our DFT code, Ir1's d orbitals hold 7.96 electrons, and dxy + dx²−y² − (dxz + dyz)/2 − dz² is −0.05, with z along the axis of Vzz; Ir2's d orbitals hold 7.96 electrons, and dxy + dx²−y² − (dxz + dyz)/2 − dz² is −0.04, with z along the axis of Vzz. These counts move charge from anions to cations, so they compare only between sites with like neighbours, and to about 0.03 electron. A positive imbalance makes Vzz more positive, but uneven p orbitals, which aren't counted, often outweigh it.", "The gradient at Ir1 and Ir2 is less sure than the known error says.", "The gradient at Ni is less sure than the known error says. In our repeats of gradients over 0.3 × 10²¹ V/m² that passed our other checks, our DFT code's and VASP's sizes differed by over a quarter at 17 of 48 sites of Ni, against 4% of the sites of most other elements.", "At Fe and Ni, a coarser mesh of k-points may change the gradient by up to a quarter, or by 0.04 × 10²¹ V/m² where it is small.", "Where the asymmetry is near 1, Vzz's sign and axis say little."]}, "run_times": {"this_property": ["Our DFT code, r²SCAN single point with electric field gradients (18 atoms, 792 k-points, spin-polarised): 8.6 min on 16 vCPUs (Intel Xeon).", "Our DFT code, r²SCAN single point with electric field gradients on a coarser k-mesh as a check (18 atoms, 400 k-points, spin-polarised): 4.6 min on 4 vCPUs (Intel Xeon).", "Our DFT code, r²SCAN single point (18 atoms, 400 k-points, spin-polarised): 95 s on 16 vCPUs (AMD EPYC).", "Together these used 3.0 vCPU-hours."]}}